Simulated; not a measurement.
{"formula": "C14H8N2", "space_group": "P2_1/c", "property": "band gap", "method": {"name": "HSE06, without phonons or spin–orbit coupling, but for the values that name the coupling", "program": "dft", "known_error": ""}, "notes": ["Coordinates of k are in the reciprocal axes of the conventional cell."], "caution": "The crystal's structure or ground state is in some doubt; see the notes after the results.", "values": {"band_gap_eV": 3.36, "gap_type": "indirect", "valence_top_at": "Γ", "conduction_bottom_at": "zone-boundary point k = (0.5, 0, 0)", "least_direct_gap_eV": 3.44, "least_direct_gap_at": "Γ", "band_gap_with_spin_orbit_eV": 3.36}, "structure": {"cell": {"a": 3.733, "b": 11.27, "c": 11.478, "beta": 94.28}, "sites": [["C", "4e", 0.0044, 0.1586, 0.4444], ["C", "4e", 0.0478, 0.5608, 0.9829], ["C", "4e", 0.0789, 0.7272, 0.5228], ["C", "4e", 0.1938, 0.5826, 0.8759], ["C", "4e", 0.2225, 0.7079, 0.4151], ["C", "4e", 0.2813, 0.6958, 0.842], ["C", "4e", 0.3153, 0.5917, 0.3803], ["H", "4e", 0.0325, 0.6527, 0.5793], ["H", "4e", 0.1162, 0.1466, 0.3609], ["H", "4e", 0.2445, 0.5114, 0.8165], ["H", "4e", 0.3996, 0.7088, 0.7596], ["N", "4e", 0.3939, 0.0023, 0.8504]], "relaxed_in": "r²SCAN+rVV10", "starting_structure": "a measured one from the Crystallography Open Database"}, "ground_state": {"method": "r²SCAN+rVV10", "program": "dft", "energy_above_hull_meV_per_atom": 253, "band_gap_eV": 2.74, "magnetic_order": "none"}, "notes_on_the_results": {"notes": ["Spin–orbit coupling doesn't change the gap in r²SCAN on this structure, and so is taken not to change HSE06's.", "The remaining notes are on the crystal's structure and ground state.", "The crystal's relaxation moved far from the starting structure.", "Its volume ends 7% smaller than in the measured structure from which it began. The calculation leaves out thermal and zero-point expansion.", "The crystal's relaxation began in space group P2_1 with 48 atoms in the primitive cell, and ended within 0.03 Å of the higher symmetry of space group P2_1/c."]}, "run_times": {"this_property": ["HSE06 single point with band energies (48 atoms, 24 k-points, bands at 4 k-points): 32 s on 32 vCPUs (Intel Xeon).", "r²SCAN single point, 2 runs (48 atoms): 7 s (24 k-points) and 27 s (90 k-points) on 16 vCPUs (Intel Xeon).", "r²SCAN single point with band energies, 3 runs (48 atoms, 24 k-points): from 14 s (bands at 21 k-points) to 25 s (bands at 73 k-points) on 16 vCPUs (Intel Xeon), summing to 53 s.", "r²SCAN+SOC single point with band energies (48 atoms, 24 k-points, with a search for the band edges over many further k-points): 41 s on 16 vCPUs (Intel Xeon).", "Together these used 51 vCPU-minutes.", "Of these, the runs added for a study of the band edges with spin–orbit coupling (methods run: r²SCAN, r²SCAN+SOC) used 34 vCPU-minutes.", "A calculation may also rest on runs that weren't added for it."]}}